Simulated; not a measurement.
{"formula": "GeAs2O4", "space_group": "P2_1/c", "property": "point defect", "of": {"defect": "Ga on Ge's site"}, "method": {"name": "DD-RSH-CAM supercell at one k-point, with the atoms held where r²SCAN left them after a search in PBEsol, and corrected for its size", "program": "VASP 6.6.1, with our DFT code for the band gap and the permittivities, and pydefect 0.10.1 for the correction", "known_error": "Seventeen donors' levels were 0.19 eV from measured ones on average, but the six deeper than 0.1 eV were 0.4 off and the worst 1.7."}, "notes": ["Charges from +1 to −1 were calculated, in a supercell of 84 atoms whose images lie 10.5 Å apart. There, at one mean-value k-point, away from Γ, VASP relaxed eight defect structures with PBEsol, and then, with r²SCAN, the best at each charge that the defect held. A relaxation stops, often at its first step in the second functional, once it is predicted to gain under 4 meV more in the first or 8 meV in the second, and that gain is counted. One that runs out of steps may have up to 50 meV left. The size correction (after Kumagai and Oba) uses a static permittivity of 7.8 to 16.6 by axis.", "Only the nearest neighbours are listed, so longer bonds may be left out.", "The remaining notes are on the crystal's structure and ground state.", "The gap in r²SCAN is typically 20 to 30% too narrow, by our tests."], "caution": "Some of these results are doubtful; see the notes after them.", "values": {"host_band_gap_eV": 5.0, "stable_charges": [1, 0, -1], "transition_levels": [{"charges": "+1/0", "above_valence_band_eV": 2.38, "below_conduction_band_eV": 2.61}, {"charges": "0/-1", "above_valence_band_eV": 2.59, "below_conduction_band_eV": 2.41}]}, "structure": {"cell": {"a": 6.948, "b": 11.802, "c": 5.835, "beta": 110.27}, "sites": [["Ge", "4e", 0.0034, 0.1766, 0.4376], ["As", "4e", 0.2713, 0.5867, 0.7144], ["As", "4e", 0.3775, 0.1403, -0.0005], ["O", "4e", 0.1661, 0.703, 0.5212], ["O", "4e", 0.1737, 0.2269, 0.8097], ["O", "4e", 0.2173, 0.0172, 0.972], ["O", "4e", 0.4613, 0.1056, 0.7471]], "relaxed_in": "r²SCAN", "starting_structure": "a guess, made by putting other elements into another crystal's structure, and relaxing or resizing it with learned potentials"}, "ground_state": {"method": "r²SCAN", "program": "our DFT code", "energy_above_hull_meV_per_atom": 147, "magnetic_order": "none"}, "notes_on_the_results": {"notes": ["VASP then ran DD-RSH-CAM on three of the defect's structures and on the perfect cell, with the atoms held. Those are the states that were stable in r²SCAN or might become so, and the hybrid hasn't tested any other charge. The valence-band top is the perfect cell's highest level, moved by r²SCAN's step from its k-point to the true top, and the gap of 5.0 eV is DD-RSH-CAM's by our DFT code. DD-RSH-CAM's share of exact exchange falls from 100% at short range to 25% at long range, which is the inverse of the crystal's electronic permittivity, and is half way between at 0.4 Å.", "As the Fermi level rises through the gap, the defect's charge goes from +1 to 0, then −1. (+1/0) lies 2.38 eV above the valence-band top and 2.61 eV below the conduction-band bottom. (0/−1) lies 2.59 eV above the valence-band top and 2.41 eV below the conduction-band bottom.", "Counting from the valence-band top, the study from r²SCAN's energies, in HSE06's gap of 4.0 eV, has (+1/0) at 1.54 eV; (0/−1) at 1.74 eV. That puts (+1/0) 2.44 eV and (0/−1) 2.24 eV below HSE06's conduction-band bottom.", "At a charge of −1, it has 4 O at 2.23 to 2.69 Å, where Ge had 4 O at 1.91 to 2.54 Å, and lies 0.3 Å off the site. At a charge of 0, with one unpaired electron and 62% of the atoms' spin on one Ga, it has 4 O at 1.94 to 2.25 Å, where Ge had 3 O at 1.91 to 2.17 Å. At a charge of +1, it has 4 O at 1.83 to 1.95 Å, where Ge had 3 O at 1.91 to 2.17 Å, and lies 0.7 Å off the site.", "The charge 0 is stable by only 0.10 eV, which is within this method's error, so it may not be stable at all. In our tests on nine oxides of Zn, Cd or main-group metals, DD-RSH-CAM's gap was always wider than the measured one, by 0.7 eV on average. So this gap may be too wide, and levels may lie nearer one edge or both than is given."]}, "run_times": {"this_property": ["Our DFT code, r²SCAN DFPT permittivity and Born charges with their ground state (28 atoms, 24 k-points, further k-points of its own for the field's response): 34 s on 16 vCPUs (Intel Xeon).", "Our DFT code, RPA@r²SCAN dielectric matrix at one q-point with its ground state (28 atoms, 3 k-points, 1,872 empty bands, 150 eV screening cutoff): 2.1 min on 16 vCPUs (Intel Xeon).", "Our DFT code, DD-RSH-CAM single point (28 atoms, 12 k-points): 2.3 min on 16 vCPUs (Intel Xeon).", "Our DFT code, DD-RSH-CAM's screened stand-in single point with band energies (28 atoms, 12 k-points, bands at 4 k-points): 3.7 min on 16 vCPUs (Intel Xeon).", "Our DFT code, r²SCAN single point (28 atoms, 24 k-points): 35 s on 4 vCPUs (Intel Xeon).", "Our DFT code, HSE06 single point with band energies (28 atoms, 12 k-points, bands at 4 k-points): 1.8 min on 16 vCPUs (AMD EPYC).", "Our DFT code, r²SCAN single point with band energies (28 atoms, 48 k-points, bands at 4 k-points): 14 s on 16 vCPUs (Intel Xeon).", "Our DFT code, r²SCAN DFPT Γ-point phonons, permittivity and Born charges with their ground state (28 atoms, 24 k-points, further k-points of its own for the field's response): 50 s on 16 vCPUs (AMD EPYC).", "pydefect, finite-size charge corrections, 9 runs: 2 to 5 s each on 4 vCPUs, summing to 28 s.", "Its runs, timed or not, include those on the perfect crystal, and the semilocal search for the defect's structures."]}}